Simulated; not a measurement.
{"formula": "SrAg6Zn2", "space_group": "P4/mmm", "property": "plasma frequency and Fermi velocity", "method": {"name": "r²SCAN", "program": "The DFT code and BoltzTraP2 26.3.1", "known_error": "In our tests on 28 metals, its plasma frequencies missed the measured ones by 13% in the median and were mostly too high, most of all in the magnets Fe and FeSn, at 1.7 and 2.6 times the measured."}, "notes": ["BoltzTraP2 interpolated the bands from 752 irreducible k-points. The sums over the Fermi surface are at 300 K, without spin–orbit coupling. The plasma frequency is Drude's, unscreened. All electrons are taken to have one mean free path λ, which isn't calculated. Correlations that make electrons heavier are left out."], "structure": {"cell": {"a": 4.269, "c": 9.583}, "sites": [["Sr", "1a", 0, 0, 0], ["Ag", "1b", 0, 0, 0.5], ["Ag", "1d", 0.5, 0.5, 0.5], ["Ag", "4i", 0, 0.5, 0.2964], ["Zn", "2h", 0.5, 0.5, 0.1331]], "relaxed_in": "r²SCAN", "starting_structure": "a calculated one from the Alexandria database"}, "values": {"plasma_frequency_eV": 5.35, "rms_fermi_velocity_1e5_m_per_s": 7.88, "resistivity_times_mean_free_path_1e-16_ohm_m2": 14.4, "lowest_plasma_frequency_eV": 4.63, "highest_plasma_frequency_eV": 5.68, "resistivity_times_mean_free_path_along_best_axis_1e-16_ohm_m2": 12.9, "resistivity_times_mean_free_path_along_worst_axis_1e-16_ohm_m2": 19.0}, "ground_state": {"method": "r²SCAN", "program": "dft", "energy_above_hull_meV_per_atom": 46, "magnetic_order": "none"}, "notes_on_the_results": {"notes": ["The plasma frequency is 5.68 eV in the ab plane and 4.63 along c, with a root mean square of 5.35. On their own k-mesh, these sums have 0.34 states per eV and atom at the Fermi level.", "The resistivity times λ is 12.9 × 10⁻¹⁶ Ω m² in the ab plane and 19.0 along c, with a harmonic mean of 14.4."]}, "run_times": {"this_property": ["r²SCAN single point with band energies (9 atoms, 256 k-points, bands at 56 k-points): 21 s on 4 vCPUs (AMD EPYC).", "r²SCAN single point with band energies, 6 runs (9 atoms, 256 k-points): from 12 s (bands at 126 k-points) to 23 s (bands at 752 k-points) on 16 vCPUs, summing to 1.8 min.", "BoltzTraP2, band interpolation and Boltzmann transport, 4 runs (9 atoms, 8 bands): from 18 s (752 irreducible k-points) to 22 s (288 irreducible k-points) on 4 vCPUs (AMD EPYC), summing to 82 s.", "Together these used 36 vCPU-minutes."]}}